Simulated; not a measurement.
{"material": "amorphous SiO₂/largely crystalline HfO₂ with an oxide layer of 75% Pm and 25% Eu", "family": "dipole layers between amorphous silica and largely crystalline hafnia", "design": {"dopant": "Eu", "codopant": "Pm", "share": 75}, "added_cations_1e14_per_cm2": {"Eu": 1.81, "Pm": 5.44}, "method": "Learned potentials made this structure. NEP89 quenched the two films, and PET-MAD relaxed them, and then, with every mass set to 25 u, melted the middle of the stack at 5000 K, held it at 3200 K for 4.5 ps, cooled it to 1400 K in 9 ps and then to 100 K, and relaxed it. r²SCAN in VASP at 420 eV (PAW, Γ point, dipole correction) then relaxed it for up to 12 steps, towards 0.12 eV/Å. Atoms tagged 0 stayed where the potentials put them, and those tagged 2 moved as one body. A threshold shift is the vacuum step of a blank, which is the same stack with a layer of HfO₂, less this stack's. The learned potential is poor for open 4f shells, so it melted Y in place of Eu, and only the DFT relaxation tells the two apart. There Eu is trivalent, with its 4f electrons held in the core, so their levels are left out of the gap. The learned potential is poor for open 4f shells, so it melted La in place of Pm, and only the DFT relaxation tells the two apart. There Pm is trivalent, with its 4f electrons held in the core, so their levels are left out of the gap. Our DFT code has no PAW file of Eu, Gd or Yb with 4f in the core, so VASP calculated these cells. The undoped ones are our DFT code's.", "check_against_measurements": "This method missed its check: for six elements, differences between mean shifts were 0.32 V off, where 0.25 was allowed and predicting no change gives 0.44. That supports a large change's direction, and not its size. The other quantities are unchecked. No measured shift was compared for Eu. No measured shift was compared for Pm.", "limits": "There is no silicon channel, gate metal or fixed charge, and the layer was put at the interface by hand. The potentials have no explicit long-range electrostatics. PET-MAD's energies favour large dipoles more than r²SCAN's do, so it probably exaggerates differences between layers. The slab's free faces can set its gap. The melt's height is fixed by an assumed volume for each oxide, which the added thickness mostly repeats.", "note": "This is one small glass. Its step scatters from glass to glass by 0.6 to 1.2 V, depending on the layer, so only the mean of many is a prediction. A state's shares are of its weight inside VASP's PAW spheres, and another division would give other shares.", "caution": "Some of these results are doubtful; see the notes after them.", "zero_of_the_shifts": "The blank only adds HfO₂ to HfO₂, which should shift nothing, yet its vacuum step lies 0.26 ± 0.05 V from that of the stack with no layer, for an unknown cause. So the zero of these shifts is unsure by about that much, and those from the blank were mostly more negative than the measured ones.", "threshold_shift_of_all_cells_V": {"mean": -0.5, "standard_error": 0.063, "cells": 128, "mean_from_the_stack_with_no_layer": -0.236}, "r2SCAN": {"vacuum_step_hafnia_less_silica_eV": -1.58, "slab_gap_eV": 4.097, "highest_filled_state_shares": {"O": 0.92, "Si": 0.0, "Hf": 0.03, "Pm": 0.04, "Eu": 0.01}, "lowest_empty_state_shares": {"O": 0.15, "Si": 0.0, "Hf": 0.85, "Pm": 0.0, "Eu": 0.0}, "threshold_shift_V": -0.365, "largest_force_left_eV_per_angstrom": 0.187, "dopants": {"Eu": {"effective_coordination_number": 4.72, "oxygen_bond_angstrom": 2.288, "share_of_its_oxygens_on_Si": 0.6, "share_of_its_oxygens_on_Hf": 0.3}, "Pm": {"effective_coordination_number": 5.66, "oxygen_bond_angstrom": 2.392, "share_of_its_oxygens_on_Si": 0.47, "share_of_its_oxygens_on_Hf": 0.56}}, "Si_O_Si_bridges": 41, "oxygens_on_one_Si": 14, "O_O_bonds": 0}, "structure_from_the_learned_potentials": {"cell_angstrom": [10.5, 10.5, 30.0], "elements": "O O O O O Si Si O Si Si Si Si O O O O O O Si O O O Si O Si Si O Si Si O O O O O O Si O O O O Si O O O O Si Si Si O O O Si Si Si O O O O O O O Si O O O Si O O Si Si O O Hf Hf O Hf Hf O Hf O O O O O Hf O O O O Hf O O Hf Hf Hf Hf Hf O Hf O O Hf Hf O O O O O O O O Hf O O Hf O Hf O O O O O Hf O O Hf O O O O O Hf O O O O Hf O Hf O O O Hf O O O O Pm O Eu O O O O Eu O Pm Pm Pm Pm O Pm O O", "tags": "11100010101011010011110001001100010111001110101101010011110111000111000021212112221112111112212111112221211122222222222121111112212221112112122211111111111111111111", "positions_angstrom": [[7.466, 1.033, 10.033], [1.465, 7.806, 10.218], [1.335, 4.563, 13.366], [3.056, 2.138, 5.561], [9.836, 2.84, 7.854], [6.588, 8.017, 8.811], [9.163, 6.275, 12.38], [6.633, 6.939, 7.607], [2.937, 8.219, 9.628], [5.746, 5.693, 7.119], [6.5, 4.843, 12.156], [9.728, 3.36, 6.3], [8.867, 9.579, 10.805], [4.838, 8.174, 15.834], [7.892, 8.933, 8.656], [3.668, 3.778, 12.621], [4.562, 0.267, 6.729], [6.863, 2.815, 7.794], [5.367, 7.322, 11.494], [0.266, 1.404, 19.155], [4.976, 4.726, 16.131], [6.438, 7.579, 10.317], [1.737, 2.535, 6.395], [1.404, 1.349, 7.471], [3.181, 6.99, 6.974], [1.009, 6.179, 10.264], [0.522, 5.616, 8.803], [4.098, 9.515, 7.595], [9.255, 9.411, 12.346], [2.321, 4.31, 16.756], [2.936, 9.624, 8.747], [5.341, 8.984, 8.484], [10.031, 4.957, 6.425], [10.437, 1.935, 12.58], [1.696, 6.51, 6.573], [0.783, 1.012, 11.599], [2.355, 0.752, 11.793], [7.139, 9.15, 18.706], [3.284, 7.019, 8.609], [5.412, 4.876, 8.48], [6.443, 4.822, 15.305], [0.494, 1.43, 10.019], [5.255, 5.677, 11.475], [1.871, 3.975, 7.164], [6.169, 4.882, 13.731], [6.883, 3.196, 6.199], [0.578, 7.491, 16.422], [2.7, 5.027, 12.602], [3.531, 8.483, 6.472], [1.934, 8.326, 15.891], [0.426, 2.668, 5.439], [0.266, 4.948, 14.487], [5.512, 3.273, 8.594], [0.095, 1.511, 8.427], [10.212, 6.101, 11.192], [9.405, 5.361, 13.69], [7.726, 5.861, 11.86], [0.754, 6.28, 15.276], [6.562, 4.777, 6.07], [7.073, 3.383, 11.688], [8.414, 10.139, 13.486], [8.389, 10.291, 9.438], [9.449, 0.382, 8.329], [4.343, 6.039, 6.394], [8.344, 2.953, 5.592], [6.502, 1.953, 11.025], [5.394, 2.631, 10.037], [3.929, 8.1, 10.949], [0.892, 5.282, 7.265], [4.426, 1.811, 6.352], [4.299, 2.592, 7.775], [5.72, 2.302, 5.504], [7.417, 1.803, 24.131], [0.513, 2.974, 20.413], [2.164, 0.659, 24.55], [0.286, 8.092, 20.385], [3.916, 1.81, 24.13], [7.574, 1.282, 19.164], [7.522, 8.219, 20.448], [2.161, 5.913, 24.558], [0.413, 3.063, 22.552], [9.164, 8.352, 24.5], [6.95, 3.807, 18.576], [10.459, 3.672, 15.4], [3.869, 3.025, 16.867], [5.668, 0.659, 24.554], [7.053, 6.18, 15.924], [3.762, 6.784, 18.354], [0.968, 6.711, 17.801], [3.964, 3.1, 20.514], [5.649, 9.544, 20.896], [0.411, 5.588, 22.743], [3.911, 7.063, 24.128], [2.014, 0.295, 19.335], [9.164, 9.72, 23.021], [7.264, 2.229, 17.202], [7.253, 2.959, 20.376], [7.619, 0.471, 16.198], [0.648, 2.686, 17.084], [9.129, 3.672, 20.811], [9.161, 5.911, 24.561], [0.413, 1.806, 24.131], [5.665, 9.724, 23.025], [2.082, 6.969, 20.323], [5.663, 5.915, 24.557], [2.166, 4.326, 20.84], [9.095, 7.064, 20.001], [2.369, 1.786, 20.607], [7.416, 0.338, 22.733], [5.663, 3.101, 24.505], [9.164, 3.098, 24.513], [2.163, 9.726, 23.022], [2.16, 8.354, 24.494], [0.413, 8.314, 22.541], [7.414, 7.06, 24.13], [0.413, 0.341, 22.735], [9.163, 4.47, 23.038], [7.423, 3.06, 22.552], [5.66, 8.355, 24.5], [0.34, 0.949, 16.062], [3.914, 8.315, 22.542], [2.509, 1.628, 17.713], [2.185, 5.467, 18.844], [9.186, 9.459, 20.908], [5.427, 1.726, 20.444], [5.805, 0.169, 19.192], [0.714, 9.288, 18.838], [7.418, 8.31, 22.544], [3.913, 5.587, 22.745], [9.705, 8.302, 16.392], [3.917, 0.341, 22.738], [5.664, 4.475, 23.035], [2.165, 3.1, 24.505], [3.873, 9.731, 18.857], [5.698, 4.243, 20.938], [3.941, 4.127, 18.786], [0.412, 7.062, 24.127], [5.714, 7.116, 20.234], [3.866, 8.101, 20.244], [9.162, 0.654, 24.551], [2.232, 9.482, 20.918], [7.416, 5.587, 22.744], [2.161, 4.473, 23.034], [3.915, 3.063, 22.548], [3.561, 10.079, 13.967], [5.813, 1.147, 12.198], [5.764, 7.956, 12.896], [2.378, 8.738, 12.882], [3.117, 6.4, 13.459], [3.902, 1.683, 13.039], [0.324, 9.926, 12.223], [7.181, 3.401, 15.563], [9.188, 2.441, 17.336], [3.798, 1.97, 15.244], [3.374, 6.529, 15.721], [2.219, 5.454, 11.055], [3.494, 10.182, 16.177], [9.189, 1.689, 14.474], [9.312, 10.257, 17.746], [5.914, 5.842, 18.334], [9.224, 7.839, 12.837], [6.915, 8.41, 14.848], [5.272, 1.506, 17.612], [0.678, 4.032, 18.75]]}, "structure_after_r2SCAN": {"cell_angstrom": [10.5, 10.5, 30.0], "elements": "O O O O O Si Si O Si Si Si Si O O O O O O Si O O O Si O Si Si O Si Si O O O O O O Si O O O O Si O O O O Si Si Si O O O Si Si Si O O O O O O O Si O O O Si O O Si Si O O Hf Hf O Hf Hf O Hf O O O O O Hf O O O O Hf O O Hf Hf Hf Hf Hf O Hf O O Hf Hf O O O O O O O O Hf O O Hf O Hf O O O O O Hf O O Hf O O O O O Hf O O O O Hf O Hf O O O Hf O O O O Pm O Eu O O O O Eu O Pm Pm Pm Pm O Pm O O", "tags": "11100010101011010011110001001100010111001110101101010011110111000111000021212112221112111112212111112221211122222222222121111112212221112112122211111111111111111111", "positions_angstrom": [[7.473, 1.051, 9.945], [1.538, 7.807, 10.246], [1.368, 4.595, 13.189], [3.056, 2.138, 5.561], [9.836, 2.84, 7.854], [6.588, 8.017, 8.811], [9.167, 6.221, 12.308], [6.633, 6.939, 7.607], [3.003, 8.231, 9.647], [5.746, 5.693, 7.119], [6.567, 4.817, 12.042], [9.728, 3.36, 6.3], [8.838, 9.611, 10.792], [5.124, 8.441, 15.763], [7.892, 8.933, 8.656], [3.734, 3.756, 12.561], [4.562, 0.267, 6.729], [6.863, 2.815, 7.794], [5.432, 7.33, 11.546], [0.431, 1.27, 18.879], [5.189, 4.516, 15.98], [6.458, 7.616, 10.328], [1.737, 2.535, 6.395], [1.404, 1.349, 7.471], [3.181, 6.99, 6.974], [1.079, 6.182, 10.236], [0.522, 5.616, 8.803], [4.098, 9.515, 7.595], [9.232, 9.332, 12.304], [2.446, 4.138, 16.559], [2.936, 9.624, 8.747], [5.341, 8.984, 8.484], [10.031, 4.957, 6.425], [10.682, 1.779, 12.603], [1.696, 6.51, 6.573], [0.838, 0.821, 11.519], [2.392, 0.402, 11.54], [7.398, 9.055, 18.405], [3.284, 7.019, 8.609], [5.412, 4.876, 8.48], [6.657, 4.735, 15.181], [0.482, 1.393, 10.012], [5.309, 5.682, 11.437], [1.871, 3.975, 7.164], [6.336, 4.923, 13.632], [6.883, 3.196, 6.199], [0.727, 7.43, 16.275], [2.772, 5.013, 12.475], [3.531, 8.483, 6.472], [2.131, 8.204, 15.743], [0.426, 2.668, 5.439], [0.315, 4.891, 14.344], [5.512, 3.273, 8.594], [0.095, 1.511, 8.427], [10.345, 6.204, 11.242], [9.405, 5.28, 13.6], [7.834, 5.734, 11.613], [0.744, 6.213, 15.158], [6.562, 4.777, 6.07], [7.081, 3.327, 11.619], [8.466, 10.123, 13.454], [8.379, 10.292, 9.406], [9.449, 0.382, 8.329], [4.343, 6.039, 6.394], [8.344, 2.953, 5.592], [6.515, 1.91, 10.968], [5.364, 2.598, 10.026], [3.984, 8.101, 10.985], [0.892, 5.282, 7.265], [4.426, 1.811, 6.352], [4.299, 2.592, 7.775], [5.72, 2.302, 5.504], [7.603, 1.633, 23.789], [0.684, 2.836, 20.114], [2.35, 0.49, 24.208], [0.489, 7.912, 20.028], [4.102, 1.64, 23.789], [7.751, 1.126, 18.87], [7.734, 8.062, 20.114], [2.347, 5.743, 24.216], [0.6, 2.893, 22.21], [9.35, 8.183, 24.158], [7.173, 3.625, 18.289], [10.595, 3.553, 15.208], [4.008, 2.906, 16.609], [5.855, 0.49, 24.212], [7.093, 6.12, 15.91], [3.922, 6.599, 17.976], [1.048, 6.644, 17.689], [4.128, 2.912, 20.206], [5.845, 9.403, 20.565], [0.598, 5.419, 22.402], [4.098, 6.893, 23.786], [2.179, 0.15, 19.055], [9.351, 9.551, 22.68], [7.415, 2.081, 16.919], [7.433, 2.775, 20.07], [7.8, 0.286, 15.991], [0.831, 2.559, 16.845], [9.301, 3.506, 20.505], [9.348, 5.741, 24.219], [0.6, 1.636, 23.789], [5.852, 9.554, 22.683], [2.311, 6.828, 20.016], [5.85, 5.746, 24.216], [2.345, 4.173, 20.518], [9.289, 6.885, 19.769], [2.528, 1.635, 20.32], [7.603, 0.168, 22.391], [5.85, 2.932, 24.163], [9.351, 2.928, 24.172], [2.349, 9.557, 22.68], [2.347, 8.184, 24.152], [0.599, 8.145, 22.199], [7.601, 6.89, 23.788], [0.599, 0.172, 22.394], [9.35, 4.3, 22.697], [7.61, 2.891, 22.21], [5.846, 8.186, 24.158], [0.582, 0.802, 15.842], [4.101, 8.145, 22.2], [2.688, 1.486, 17.484], [2.333, 5.317, 18.525], [9.378, 9.301, 20.568], [5.589, 1.564, 20.086], [5.98, -0.008, 18.854], [0.865, 9.193, 18.55], [7.605, 8.14, 22.202], [4.099, 5.418, 22.403], [9.882, 8.316, 16.23], [4.104, 0.171, 22.396], [5.85, 4.306, 22.694], [2.352, 2.931, 24.164], [4.035, 9.597, 18.557], [5.877, 4.08, 20.595], [4.127, 3.979, 18.514], [0.598, 6.892, 23.786], [5.895, 6.998, 19.876], [4.049, 7.962, 19.922], [9.349, 0.485, 24.21], [2.414, 9.322, 20.6], [7.602, 5.417, 22.402], [2.347, 4.304, 22.692], [4.102, 2.893, 22.207], [3.528, 9.954, 13.789], [5.869, 1.033, 12.109], [5.929, 7.88, 12.952], [2.323, 8.619, 12.763], [3.188, 6.419, 13.274], [3.87, 1.552, 12.8], [0.321, 9.756, 12.183], [7.451, 3.32, 15.335], [9.357, 2.195, 17.018], [3.873, 1.838, 15.022], [3.871, 6.676, 15.514], [2.308, 5.387, 10.912], [3.574, 10.161, 15.936], [9.424, 1.542, 14.435], [9.485, 10.224, 17.597], [5.994, 5.531, 18.186], [9.066, 7.776, 12.814], [7.202, 8.508, 14.851], [5.446, 1.361, 17.294], [0.811, 3.901, 18.474]]}, "notes_on_the_results": {"known_limit": "Where our DFT code holds a lanthanide's 4f shell in the core, it uses pslibrary's PAW files with an added f projector. That projector was set by agreement with VASP, so a repeat in VASP isn't wholly independent. "}, "run_times": ["melt and quench of 2 cells with the learned potential PET-MAD, 64 runs (164 atoms): 1,916 to 7,999 s each on 4 vCPUs (AMD EPYC, Intel Xeon).", "r²SCAN relaxation in VASP, 128 runs (164 atoms): 861 to 7,116 s each on 16 vCPUs (AMD EPYC, Intel Xeon).", "HSE06 single point in VASP, 4 runs (164 atoms): 1,146 to 2,007 s each on 16 vCPUs (AMD EPYC)."]}